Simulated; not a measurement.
{"formula": "Na2Cu2ZrS4", "space_group": "C2/m", "property": "point defect", "of": {"defect": "V on Zr's site"}, "method": {"name": "r²SCAN supercell at one k-point, searched from several starting structures in PBEsol, corrected for its size, and set against HSE06's band edges", "program": "VASP 6.6.1, with our DFT code for the band edges and the permittivity, and pydefect 0.10.1 for the correction", "known_error": "Twenty-nine levels of Ti to Cu, nearly all in tetrahedral semiconductors, were 0.2 eV from measured ones on average, but both in gaps of over 3.5 eV were 0.8 too high; formation energies were 0.5 eV off for Schottky and Frenkel pairs, nearly all in halides, and a like calculation of neutral oxygen vacancies was 0.8 eV off."}, "notes": ["Charges from +1 to −1 were calculated, in a supercell of 54 atoms whose images lie 9.5 Å apart. There, at one mean-value k-point, away from Γ, VASP relaxed 16 defect structures with PBEsol, and then, with r²SCAN, the best at each charge that the defect held. A relaxation stops, often at its first step in the second functional, once it is predicted to gain under 4 meV more in the first or 8 meV in the second, and that gain is counted. One that runs out of steps may have up to 50 meV left. The size correction (after Kumagai and Oba) uses a static permittivity of 12 to 33 by axis, from our DFT code's perturbation theory with r²SCAN. That functional gives this crystal a direct gap of only 0.11 eV, so the permittivity is a rough one, from a coarse k-mesh that avoids the points of high symmetry.", "Only the nearest neighbours are listed, so longer bonds may be left out.", "The remaining notes are on the crystal's structure and ground state.", "r²SCAN puts Cu's and Ag's filled d levels too high, so such a compound's gap is typically 0.6 to 1.1 eV too narrow, and can close."], "caution": "Some of these results are doubtful; see the notes after them.", "structure": {"cell": {"a": 13.676, "b": 3.728, "c": 7.068, "beta": 112.45}, "sites": [["Na", "4i", 0.138, 0, 0.5591], ["Cu", "4i", 0.32, 0, 0.0116], ["Zr", "2a", 0, 0, 0], ["S", "4i", 0.2045, 0, 0.2008], ["S", "4i", 0.4891, 0, 0.2469]], "relaxed_in": "r²SCAN", "starting_structure": "a calculated one from the Materials Project"}, "values": {"host_band_gap_eV": 0.73, "stable_charges": null, "transition_levels": [{"charges": "+1/-1", "above_valence_band_eV": null, "below_conduction_band_eV": null}], "formation_energy_with_fermi_level_at_valence_band_top_eV": {"+1": null, "-1": 1.46}, "formation_energy_with_fermi_level_in_mid_gap_eV": null, "growth_for_these_energies": {"favours_the_defect": "most", "chemical_potentials_from_elements_at_0_K_eV": {"V": -2.83, "Zr": -4.45}, "in_equilibrium_with": ["elemental Cu", "solid NaCu₅S₃ from our own calculations", "solid Na₂ZrS₃ from the Materials Project", "solid NaCuZrS₃ from the Materials Project", "solid Cu₃VS₄ from the Materials Project"]}, "unpaired_electrons": {"+1": null, "-1": 2}}, "ground_state": {"method": "r²SCAN", "program": "our DFT code", "energy_above_hull_meV_per_atom": 1, "magnetic_order": "none"}, "notes_on_the_results": {"notes": ["Aligned by the mean electrostatic potential, HSE06's valence-band top lies 0.56 eV below r²SCAN's, and its conduction-band bottom 0.06 eV above r²SCAN's, whose gap is 0.11 eV with the supercell's settings. Unless it is said below, a deep level stays put while those edges move, so its depth changes by that edge's shift.", "At a charge of +1, it has 6 S at 2.35 to 2.65 Å and 4 Cu at 3.02 to 3.23 Å, where Zr had 6 S at 2.60 Å and 4 Cu at 3.11 Å. At a charge of −1, with two unpaired electrons and 82% of the atoms' spin on one V, it has 6 S at 2.53 to 2.57 Å and 4 Cu at 3.15 Å, where Zr had 6 S at 2.60 Å and 4 Cu at 3.11 Å.", "Where V has a partly filled d or f shell, its levels are less sure, since r²SCAN misplaces such a shell. At a charge of +1 a state with two unpaired electrons lay lowest in PBEsol, but had some of its charge in a band. So the one that was kept, with no unpaired electrons, may be an excited state, and that charge more stable than it seems.", "This method gives each carrier all of its band edge's move from r²SCAN to HSE06, or none of it, though a carrier may really take a part. Carriers that several atoms near the defect share are given none, which may leave the calculated state too low at a charge of +1. Carriers in a wide orbital are given all of it, which raises the calculated state by 0.6 eV at a charge of 0, and may be too much. So the energy at a charge of +1 or 0 turns on that, and isn't settled. That leaves the list of stable charges, the formation energy in mid-gap and the level (+1/−1) unsettled.", "These numbers aren't settled, and are only for information. The charges that came out stable are +1 and −1. With the Fermi level at the valence-band top, the formation energy came out at 1.38 eV at a charge of +1 and 1.42 eV at 0. Counted from the valence-band top, the runs put the level (+1/−1) at 0.04 eV. In mid-gap the formation energy came out at 1.09 eV."]}, "run_times": {"this_property": ["Our DFT code, r²SCAN single point (9 atoms, 60 k-points): 8 s on 4 vCPUs (Intel Xeon).", "Our DFT code, HSE06 single point with band energies, 2 runs (9 atoms, 108 k-points): 36 s (bands at 1 k-point) and 93 s (bands at 5 k-points) on 16 vCPUs.", "Our DFT code, HSE06 single point (9 atoms, 108 k-points): 43 s on 16 vCPUs (Intel Xeon).", "Our DFT code, r²SCAN single point with band energies (9 atoms, 108 k-points, bands at 4 k-points): 11 s on 4 vCPUs (Intel Xeon).", "Our DFT code, r²SCAN DFPT permittivity and Born charges with their ground state (9 atoms, 60 k-points): 48 s on 16 vCPUs (AMD EPYC).", "Our DFT code, r²SCAN DFPT Γ-point phonons with their ground state (9 atoms, 60 k-points): 7.0 min on 16 vCPUs (Intel Xeon).", "pydefect, finite-size charge corrections, 15 runs: 2 to 4 s each on 4 vCPUs, summing to 42 s.", "Its runs, timed or not, include those on the perfect crystal, and any on an element, but not those behind its hull of competing phases."]}}